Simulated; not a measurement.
{"formula": "CeIrSi3", "space_group": "I4mm", "property": "optical response and colour of a metal", "method": {"name": "r²SCAN", "program": "dft", "known_error": "In our tests on 21 metals, its reflectance near 633 nm missed the measured one by 4 percentage points in the median, but by 19 to 28 in copper, TiN and AuAl₂, and in an earlier test by 38 in VN."}, "notes": ["The spectrum is that of independent particles, without local fields or spin–orbit coupling. The free electrons' damping isn't calculated, but taken as 0.1 eV. The transitions between bands are smeared by 0.1 eV, and their lifetimes, which would smooth peaks and dips, are left out.", "A reflectance is a flat surface's at normal incidence, and the colour is that of its mirror reflection in daylight. They and ε are means over polarisations. The film is free-standing and has that mean ε, and the sunlight is AM1.5G. The sphere is far smaller than the wavelength, and a value for a range is a mean over photon energy.", "These are the figures of the magnetic order that is given, and can change much with that order. The plasma energy and colour can be far off if the moments are false. Correlation, which makes the electrons of a narrow f band heavier, is left out, so the real plasma energies are probably lower. r²SCAN misplaces the f levels of Ce, so the transitions from or to them are unreliable.", "The lowest plasmon is taken as the first energy at which ε₁ rises through zero with an ε₂ under 2, or under 5 if that zero is sharp. The strongest peak of energy loss can lie far higher. Over 8 eV ε₁ often grazes zero, so the plasmon can be many eV wide, and another zero could have counted. Its energy hasn't been tested against measurement.", "The remaining notes are on the crystal's structure and ground state.", "r²SCAN leaves the 4f electron of trivalent Ce at the Fermi level, which can make an insulator a metal. A partly filled 4f shell has several states in r²SCAN, and a calculation can end in one that is up to 0.1 eV per atom above the lowest.", "r²SCAN can give a metal moments that are too large, or that the real one lacks, and can choose the wrong order."], "structure": {"cell": {"a": 4.238, "c": 9.822}, "sites": [["Ce", "2a", 0, 0, 0], ["Ir", "2a", 0, 0, 0.3423], ["Si", "2a", 0, 0, 0.5828], ["Si", "4b", 0, 0.5, 0.2335]], "relaxed_in": "r²SCAN", "starting_structure": "a calculated one from the Materials Project"}, "values": {"unscreened_plasma_energy_of_free_electrons_eV": 2.39, "least_unscreened_plasma_energy_over_polarisations_eV": 2.04, "polarisation_of_plasmon_and_onset": "along c", "lowest_plasmon_eV": 16.85, "interband_onset_eV": null, "reflectance_percent": {"450 nm": 48, "550 nm": 52, "633 nm": 56, "650 nm": 55}, "permittivity_at_633_nm": {"ε1": 3.6, "ε2": 27}, "interband_ε2": {"0.5 eV": 49, "0.75 eV": 43, "1 eV": 28, "1.25 eV": 26, "1.5 eV": 29, "2 eV": 26, "3 eV": 18, "5 eV": 9.4}, "colour_CIELAB": {"L*": 78, "a*": 2, "b*": 5, "C*": 5}, "sunlight_absorbed_by_an_opaque_piece_percent": 46, "daylight_through_a_10_nm_film_percent": 21, "width_of_hyperbolic_range_eV": 0.0, "absorption_of_a_small_sphere_in_water_um2_per_um3": {"400 to 700 nm": 12, "700 to 1350 nm": 4.1}, "mean_interband_ε2_from_800_to_2500_nm": 33}, "ground_state": {"method": "r²SCAN", "program": "dft", "energy_above_hull_meV_per_atom": 0, "magnetic_order": "antiferromagnetic"}, "notes_on_the_results": {"notes": ["The free electrons' plasma energy is 2.39 eV (2.2 across c and 2.6 along c). The plasmon is given for light polarised along c, where the crystal conducts best. That polarisation's ε₁ first rises through zero at 0.39 eV, but with an ε₂ of 58 that is too damped to count as a plasmon. The lowest zero that is sharp, or has little loss, is the plasmon at 16.85 eV.", "For light polarised along c, the ε₂ of the transitions between bands is already over 1 at 0.3 eV, the lowest energy that is looked at, so no onset is given. A clear window, in which it stays under 1 just above the plasmon, is looked for only where the plasmon lies under 5 eV.", "At 633 nm, by axis, ε is 1.8 + 32i across c and 7.2 + 17i along c. Depending on the polarisation, it reflects 60% across c and 46% along c, a contrast of 14 points.", "The absorption of a small sphere of it in water has no strong, clear peak between 0.5 and 5 eV, but rises to 55 μm² per μm³ by 5 eV. The sphere's plasmon needs ε₁ near −3.5 and a small ε₂.", "From 3.43 eV to 4.26 eV, ε₁ is negative for one polarisation and positive for another, and that is the widest of several such stretches. But to count as hyperbolic it has to be larger in size than ε₂ in both, and no such range is 0.05 eV wide. Within that stretch it comes nearest at 4.06 eV, where ε is −1.5 + 13i across c and 1.8 + 16i along c."]}, "run_times": {"this_property": ["r²SCAN single point with independent-particle optics (10 atoms, 576 k-points, 87 empty bands, spin-polarised): 69 min on 16 vCPUs (AMD EPYC)."]}}